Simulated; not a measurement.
{"material": "amorphous Er₀.₇Hf₀.₃O₁.₆₅ on 3C-SiC", "family": "amorphous insulators on silicon, germanium and other cubic channels", "design": {"channel": "3C-SiC", "host": "Er", "guest": "Hf", "share": 0.3, "nitrogen": 0}, "what": "band alignment of amorphous Er₀.₇Hf₀.₃O₁.₆₅ and 3C-SiC(001), as the mean of 10 stacks", "method": "A stack is periodic, with two abrupt interfaces on 3C-SiC(001), and has no native oxide, interlayer, hydrogen or fixed charge. Both of the channel's faces end in Si. The insulator has just enough extra anions to take the electrons of the faces' cut bonds. The insulator was melted and quenched between the faces by the learned potential PET-MAD, with every mass set to 25 u, under restraints that keep the channel whole, its back bonds free of anions, the anions apart and the film unpolarised. Then r²SCAN relaxed it for up to about eight steps at one k-point, with the channel's inner planes held, and lined up the two sides by the potentials at their atoms. The insulator's edges are medians over 6 cells of the glass alone, which PET-MAD quenched and r²SCAN relaxed. They are from PBE0 with 1/ε∞ of exact exchange, in one snapshot of PET-MAD's zero-point and 300 K vibrations. The channel's edges are HSE06's at r²SCAN's lattice, with the valence edge raised as spin–orbit coupling raises r²SCAN's. The code is our DFT code, but for the channel's lattice and spin–orbit shift and the glass's ε∞, which are VASP's. The optical permittivity is from r²SCAN in VASP.", "check_against_measurements": {"summary": "This method failed its check, against internal photoemission from one group on 12 channels and photoemission from seven groups on silicon. Between channels, a change in the insulator's conduction edge over the channel's valence edge was 0.68 eV off (root mean square), where 0.5 was allowed and predicting no change gives 0.70. A change of insulator was 0.69 eV off for electrons, against 0.64, and 0.87 for holes, against 0.92. Without silica, both were about twice as far off as predicting no change. Against internal photoemission, the conduction edges of insulators other than silica lay 0.5 eV too low on silicon, on average, and 0.5 eV too high on germanium. Barriers for holes were 0.7 eV too high on average, and Al₂O₃'s and HfO₂'s on silicon 0.9 to 2.3 eV too high. Nine of the alloy channels weren't compared, SiGe among them. The channel's gap, which the barrier for electrons subtracts, is unchecked, as are the density, the permittivity and the bonds.", "properties": {}}, "known_limit": "Where our DFT code holds a lanthanide's 4f shell in the core, it uses pslibrary's PAW files with an added f projector. That projector was set by agreement with VASP, so a repeat in VASP isn't wholly independent.", "caveats": ["The potential feels no long-range field, and it sets where the ions near the interface end up, and so the interface's dipole. Melting eight pairs again in r²SCAN moved their mean barriers by up to 0.7 eV, and the standard errors leave that out.", "A stack has a gap if r²SCAN gives it over 0.3 eV at its one k-point. The others are averaged in, and the mean is unsound if they are the majority.", "The learned potential treated Er as Y. DFT has Er with its 4f shell in the core, so the edges leave out any 4f levels.", "By our own rule, a cell is partly crystallised if its cations' strongest Bragg peak is over half a perfect crystal's. Glassy ones have 0.15 to 0.4 of it, and some lie between.", "The hybrid's gaps of these glasses can miss those of real films by about 2 eV either way. Silica's is 9.9 eV against a measured 8.9 (Afanas'ev and Stesmans, 2000)."], "percent_of_stacks_with_a_gap": 100.0, "channel_gap_ev": 2.221, "values": {"electron_barrier_ev": 2.883, "hole_barrier_ev": 0.918, "insulator_gap_ev": 6.021, "density_g_cm3": 8.955, "optical_permittivity": 3.889}, "standard_errors_of_sampling": {"electron_barrier_ev": 0.13, "hole_barrier_ev": 0.127, "insulator_gap_ev": 0.09, "density_g_cm3": 0.084, "optical_permittivity": 0.035}, "standard_deviation_between_stacks_ev": 0.357, "with_the_glass_edges_from": {"r2scan": {"electron_barrier_ev": 2.271, "hole_barrier_ev": -0.083}, "hse06": {"electron_barrier_ev": 2.608, "hole_barrier_ev": 0.584}, "dielectric_dependent_pbe0_at_rest": {"electron_barrier_ev": 2.983, "hole_barrier_ev": 1.034}}, "partly_crystallised_but_counted_with_the_rest": {"stacks": "0 of 10", "cells_of_the_glass": "0 of 6"}, "definitions": "The barrier for holes is the channel's valence edge less the insulator's, and that for electrons is the insulator's conduction edge less the channel's. By our own rule, the glass's valence edge passes over one filled level for every 20 anions, which in oxides usually puts it 0.2 to 0.7 eV under the highest, and with nitrogen can put it further. Its conduction edge passes over up to as many empty levels that are spread over fewer than ten atoms.", "run_times": ["r²SCAN and HSE06 on the channel's crystal in our DFT code (8 atoms): 9 s on 16 vCPUs (AMD EPYC).", "melt, quench and vibrations of the glass with PET-MAD, 6 runs (98 atoms): 1,581 to 2,340 s each on 4 vCPUs (AMD EPYC).", "r²SCAN relaxation of the glass in our DFT code, 6 runs (98 atoms): 238 to 460 s each on 16 vCPUs (AMD EPYC, Intel Xeon).", "levels of the glass in our DFT code, once with HSE06 and twice with dielectric-dependent PBE0, 6 runs (98 atoms): 352 to 919 s each on 16 vCPUs (AMD EPYC, Intel Xeon).", "melt and quench of the insulator on the channel with PET-MAD, 10 runs (227 atoms): 601 to 1,592 s each on 16 vCPUs (AMD EPYC, Intel Xeon).", "r²SCAN relaxation of the stack in our DFT code, 10 runs (227 atoms): 110 to 354 s each on 16 vCPUs (AMD EPYC, Intel Xeon)."]}